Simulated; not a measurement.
{"formula": "Sc2TiAuO", "space_group": "P4/mmm", "property": "orbital make-up of the electronic states", "method": {"name": "r²SCAN, with Löwdin's projections of the states", "program": "our DFT code", "known_error": "In our tests on 61 crystals, our DFT code and VASP agreed within 0.05 eV on a centre and 1 point on a share nine times in ten, but another choice of orbitals often changes a share by 10 to 60% of itself, and typically moves a centre by 0.1 eV, or by 0.3 for an early metal's d and 0.7 for a metal's p."}, "notes": ["Our DFT code projects the states on free atoms' orbitals, made orthogonal by Löwdin's method, and our own script averages over energy, so counts and shares are approximate.", "A shell's centre is the mean energy of the middle 80% of its filled states, over all its element's atoms, and its marks are the means around their 10% and 90% points. Its count includes its share of the bonds, so a formally empty shell has one too.", "What a shell has below the lowest energy that is counted, as in the 2s bands of N, O and F, is left out, so its count can be short.", "Energies are from the Fermi level, and states are counted down to −12 eV. A shell may have gaps between its marks, so its centre is a mean and needn't be a level. Weight in a distant band can pull a mark far out, and the centre too.", "Densities of states are of both spins, and are converged to about 5%, except beside narrow peaks and in dips. Those at the Fermi level are averaged over about 0.1 eV, so beside a steep edge they take in its tail.", "The rest of the states lies in shells that aren't named, such as most elements' outer s, or in no orbital, as between the atoms. Most metals' empty p shells aren't projected on, so their neighbours' counts and shares take in part of that weight.", "The d shell of Sc is wide enough to take in part of the neighbours' states, so its weight in the filled states and at the Fermi level can be too high.", "These states are calculated without spin–orbit coupling, which would split Au 5d."], "caution": "The crystal's structure or ground state is in some doubt; see the notes after the results.", "values": {"filled_shells": {"Sc 3d": {"electrons_per_atom": 1.9, "centre_eV": -2.25, "lower_mark_eV": -6.8, "upper_mark_eV": -0.4}, "Ti 3d": {"electrons_per_atom": 2.8, "centre_eV": -1.52, "lower_mark_eV": -6.3, "upper_mark_eV": -0.3}, "Au 5d": {"electrons_per_atom": 9.5, "centre_eV": -4.96, "lower_mark_eV": -5.3, "upper_mark_eV": -4.5}, "O 2p": {"electrons_per_atom": 4.9, "centre_eV": -7.27, "lower_mark_eV": -8.0, "upper_mark_eV": -6.2}}, "states_at_the_fermi_level_per_eV_per_atom": 0.33, "mean_states_per_eV_per_atom_in_ranges_from_the_fermi_level": {"−1.5 to 0 eV": 0.71, "−0.3 to 0 eV": 0.42, "0 to 0.3 eV": 0.37, "0 to 1.5 eV": 0.83}, "shares_at_the_fermi_level_percent": {"Ti 3d": 44, "Sc 3d": 43, "Au 5d": 5, "O 2p": 1, "the rest": 7}, "states_at_the_fermi_level_per_eV_per_atom_of_its_element": {"Sc 3d": 0.36, "Ti 3d": 0.71, "Au 5d": 0.085, "O 2p": 0.019}}, "structure": {"cell": {"a": 4.331, "c": 4.167}, "sites": [["Sc", "2e", 0, 0.5, 0.5], ["Ti", "1a", 0, 0, 0], ["Au", "1c", 0.5, 0.5, 0], ["O", "1b", 0, 0, 0.5]], "relaxed_in": "r²SCAN", "starting_structure": "a calculated one from the Alexandria database"}, "ground_state": {"method": "r²SCAN", "program": "our DFT code", "energy_above_hull_meV_per_atom": 63, "magnetic_order": "antiferromagnetic"}, "notes_on_the_results": {"notes": ["Within 1.5 eV of the Fermi level the density of states, per eV and atom and averaged over about 0.1 eV, is highest (1.51) at −0.70 eV. It stays above half of that from −0.93 to −0.48 eV. Within 1.5 eV of the Fermi level it is lowest (0.31) at −0.05 eV.", "The remaining notes are on the crystal's structure and ground state.", "Only some starts reach its moments, and DFT often gives such a metal moments that the real one lacks, so this one's may not be real."]}, "run_times": {"this_property": ["Our DFT code, r²SCAN single point with density of states (10 atoms, 8×8×8 k-mesh, 15×15×15 k-mesh for the density of states, spin-polarised): 50 s on 16 vCPUs (Intel Xeon)."]}}